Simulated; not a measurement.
{"formula": "Cs2LiLuCl6", "space_group": "Fm-3m", "property": "surface energy and band edges", "of": {"face": "(1 0 0)", "termination": "half a plane of Cs2Cl2, with LiLuCl4 at 2.57 Å beneath it as cut"}, "method": {"name": "r²SCAN+rVV10 on a slab, with HSE06 for the band edges that are marked so", "program": "dft", "known_error": "In our tests on ten faces, ionisation energies were on average 0.4 eV off in HSE06 and 0.8 in r²SCAN, and up to 1.1 and 1.7 too low (MgO), and seven faces' affinities 0.3 and 0.4 eV off on average, and up to 0.9 and 1.2; the surface energy is untested."}, "notes": ["The band edges are the crystal's own, and leave out the face's states in the gap.", "The cut leaves half of one plane on each side, and a face that ends in a whole plane can have very different values.", "The cut breaks 22.6 Cs–Cl (3.64 Å) and 3.8 Li–Cl (2.58 Å) bonds per nm², for the two new faces together.", "The slab is bare and stoichiometric. A learned potential (PET-OMat) chose its cut and starting positions, from which r²SCAN+rVV10 relaxed it, with its middle held. A reconstruction may have been missed.", "The remaining notes are on the crystal's structure and ground state.", "The gap of a halide in r²SCAN+rVV10 is typically 25 to 35% too narrow, by our tests."], "values": {"surface_energy_J_per_m2": 0.34, "ionisation_energy_eV": 6.42, "electron_affinity_eV": 0.64, "ionisation_energy_hse06_eV": 7.01, "electron_affinity_hse06_eV": 0.29, "filled_surface_states_above_valence_top_eV": 0.17, "tensile_surface_stress_averaged_over_directions_N_per_m": 0.5, "outer_atoms_move_out_from_slab_middle_A": {"Cl": 0.1, "Cs": -0.17}}, "structure": {"cell": {"a": 10.306}, "sites": [["Cs", "8c", 0.25, 0.25, 0.25], ["Li", "4a", 0, 0, 0], ["Lu", "4b", 0.5, 0.5, 0.5], ["Cl", "24e", 0.2502, 0, 0]], "relaxed_in": "r²SCAN+rVV10", "starting_structure": "a calculated one from the Materials Project", "slab": {"atoms": 40, "thickness_A": 20.6, "surface_cell": {"a": 7.29, "b": 7.29, "gamma": 90.0}}}, "ground_state": {"method": "r²SCAN+rVV10", "program": "dft", "energy_above_hull_meV_per_atom": 0, "magnetic_order": "none"}, "run_times": {"this_property": ["The learned potential PET-OMat, first guess at the structure, which DFT may not use (10 atoms): 7 s on 4 vCPUs (AMD EPYC).", "The learned potential PET-OMat, screening and relaxations of candidate slabs, 3 runs (at most 128 atoms): from 34 s (1 face) to 3.8 min (8 faces) on 16 vCPUs, summing to 5.6 min.", "r²SCAN+rVV10 relaxation in a fixed cell, 6 runs (cell with vacuum): from 25 s (30 atoms, 6 k-points, 5 steps) to 63 s (60 atoms, 6 k-points, 6 steps) on 16 vCPUs (Intel Xeon), summing to 3.8 min.", "r²SCAN+rVV10 single point, 6 runs (cell with vacuum): from 16 s (60 atoms, 2 k-points) to 74 s (80 atoms, 6 k-points) on 16 vCPUs (Intel Xeon), summing to 3.3 min.", "r²SCAN+rVV10 single point, 6 runs: from 10 s (10 atoms, 45 k-points) to 63 s (30 atoms, 6 k-points, cell with vacuum) on 4 vCPUs (Intel Xeon), summing to 3.3 min.", "r²SCAN+rVV10 single point with band energies, 3 runs (cell with vacuum): from 55 s (40 atoms, 9 k-points, bands at 16 k-points) to 2.4 min (80 atoms, 6 k-points, bands at 14 k-points) on 16 vCPUs (Intel Xeon), summing to 4.5 min.", "r²SCAN+rVV10 single point with band energies (10 atoms, 3×3×3 k-mesh, bands at 1 k-point): 7 s on 4 vCPUs (Intel Xeon).", "HSE06 single point, 4 runs: from 8 s (10 atoms, 3×3×3 k-mesh) to 1.8 min (60 atoms, 2 k-points, cell with vacuum) on 16 vCPUs (Intel Xeon), summing to 4.0 min.", "Together these used 5.9 vCPU-hours.", "These runs were for 3 cuts of its faces together."]}}